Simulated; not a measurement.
{"formula": "LaAs2", "space_group": "P2_1/c", "property": "point defect", "of": {"defect": "interstitial H"}, "method": {"name": "r²SCAN+rVV10 supercell at one k-point, searched from several starting structures in PBEsol, corrected for its size, and set against HSE06's band edges", "program": "VASP 6.6.1, with our DFT code for the band edges and the permittivity, and pydefect 0.10.1 for the correction", "known_error": "Hydrogen's levels were 0.07 eV from measured ones on average in eight semiconductors; formation energies were 0.5 eV off for Schottky and Frenkel pairs, nearly all in halides, and a like calculation of neutral oxygen vacancies was 0.8 eV off."}, "notes": ["Charges from +1 to −1 were calculated, in a supercell of 48 atoms whose images lie 11.0 Å apart. There, at one mean-value k-point, away from Γ, VASP relaxed 14 defect structures with PBEsol, and then, with r²SCAN+rVV10, the best at each charge that the defect held. A relaxation stops, often at its first step in the second functional, once it is predicted to gain under 4 meV more in the first or 8 meV in the second, and that gain is counted. One that runs out of steps may have up to 50 meV left. The size correction (after Kumagai and Oba) uses a static permittivity of 19 to 27 by axis.", "H₂ is taken as no richer than at 1000 K and 1 bar, and all else is at 0 K."], "caution": "Some of these results are doubtful; see the notes after them.", "structure": {"cell": {"a": 4.24, "b": 6.935, "c": 10.683, "beta": 106.6}, "sites": [["La", "4e", 0.0877, 0.1847, 0.361], ["As", "4e", 0.284, 0.6228, 0.4506], ["As", "4e", 0.4649, 0.15, 0.6704]], "relaxed_in": "r²SCAN+rVV10", "starting_structure": "a calculated one from the Materials Project"}, "values": {"host_band_gap_eV": 0.4, "stable_charges": [1, -1], "further_charges_may_be_stable": true, "transition_levels": [{"charges": "+1/-1", "above_valence_band_eV": 0.38, "below_conduction_band_eV": 0.02}], "formation_energy_with_fermi_level_at_valence_band_top_eV": {"+1": 1.1, "-1": 1.86}, "formation_energy_with_fermi_level_in_mid_gap_eV": 1.3, "growth_for_these_energies": {"favours_the_defect": "most", "chemical_potentials_from_elements_at_0_K_eV": {"H": -0.71}, "in_equilibrium_with": ["H₂ gas at 1000 K and 1 bar"]}}, "ground_state": {"method": "r²SCAN+rVV10", "program": "our DFT code", "energy_above_hull_meV_per_atom": 0, "magnetic_order": "none"}, "notes_on_the_results": {"notes": ["Aligned by the mean electrostatic potential, HSE06's valence-band top lies 0.06 eV below r²SCAN+rVV10's, and its conduction-band bottom 0.06 eV above r²SCAN+rVV10's, whose gap is 0.28 eV with the supercell's settings. Unless it is said below, a deep level stays put while those edges move, so its depth changes by that edge's shift.", "The level (+1/−1) takes more than one electron at once, but there the charge 0 lies 0.00 eV higher by a hydrogen-like estimate, so near that a negative U isn't shown.", "At a charge of +1, it has 1 As at 1.56 Å. At a charge of −1, it has 1 As at 1.58 Å.", "Much of the conduction-band bottom lies on La, whose 4f levels r²SCAN+rVV10 misplaces, so the defect's levels are less sure than usual.", "The level (+1/−1) lies so near the conduction-band bottom that the charge −1 may not be stable. Only its likeliest places were calculated, so a lower one may have been missed. Only the nearest neighbours are listed, so longer bonds may be left out.", "The remaining notes are on the crystal's structure and ground state.", "In r²SCAN+rVV10, a gap as narrow as this crystal's is often half the real one, or less."]}, "run_times": {"this_property": ["Our DFT code, r²SCAN single point, 2 runs (12 atoms): 11 s (36 k-points) and 24 s (126 k-points) on 4 vCPUs (AMD EPYC).", "Our DFT code, r²SCAN single point with band energies, 2 runs (12 atoms, 72 k-points): 12 s (bands at 47 k-points) and 20 s (bands at 157 k-points) on 16 vCPUs (AMD EPYC).", "Our DFT code, r²SCAN single point with band energies (12 atoms, 72 k-points, bands at 10 k-points): 15 s on 4 vCPUs (AMD EPYC).", "Our DFT code, HSE06 single point with band energies (12 atoms, 48 k-points, bands at 7 k-points): 5.4 min on 16 vCPUs (Intel Xeon).", "Our DFT code, r²SCAN single point with band energies (12 atoms, 72 k-points, bands at 4 k-points): 26 s on 4 vCPUs (Intel Xeon).", "Our DFT code, r²SCAN DFPT Γ-point phonons, permittivity and Born charges with their ground state (12 atoms, 72 k-points, further k-points of its own for the field's response): 2.4 min on 16 vCPUs (Intel Xeon).", "pydefect, finite-size charge corrections, 14 runs: 2 s each on 4 vCPUs (AMD EPYC), summing to 28 s.", "Its runs, timed or not, include those on the perfect crystal, and any on an element, but not those behind its hull of competing phases."]}}